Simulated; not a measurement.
{"material": "amorphous Sr₀.₇Ga₀.₃O₁.₁₅ on Ge", "family": "amorphous insulators on silicon, germanium and other cubic channels", "design": {"channel": "Ge", "host": "Sr", "guest": "Ga", "share": 0.3, "nitrogen": 0}, "what": "one cell of amorphous Sr₀.₇Ga₀.₃O₁.₁₅", "formula": "Ga14Sr33O54", "method": "Quenched from the melt with the learned potential PET-MAD, which also gave the vibrations, and relaxed with its cell in r²SCAN (our DFT code). The gap with vibrations is from one snapshot, so its difference from the gap at rest is noisy. A gap is at Γ. It passes over one filled level for every 20 anions, and up to as many empty ones that are spread over fewer than ten atoms. Our DFT code is version 0.2.0, and VASP is version 6.6.1, in our patched build r10. PET-MAD gives forces in two ways, as the gradient of its energy and by a quicker direct prediction, which needn't agree with it. This cell was quenched with the gradient, and the glasses in the method's own check against measurements with the direct forces. The optical permittivity is from r²SCAN in VASP.", "check_against_measurements": {"summary": "This method failed its check, against internal photoemission from one group on 12 channels and photoemission from seven groups on silicon. Between channels, a change in the insulator's conduction edge over the channel's valence edge was 0.68 eV off (root mean square), where 0.5 was allowed and predicting no change gives 0.70. A change of insulator was 0.69 eV off for electrons, against 0.64, and 0.87 for holes, against 0.92. Without silica, both were about twice as far off as predicting no change. Against internal photoemission, the conduction edges of insulators other than silica lay 0.5 eV too low on silicon, on average, and 0.5 eV too high on germanium. Barriers for holes were 0.7 eV too high on average, and Al₂O₃'s and HfO₂'s on silicon 0.9 to 2.3 eV too high. Nine of the alloy channels weren't compared, SiGe among them. The channel's gap, which the barrier for electrons subtracts, is unchecked, as are the density, the permittivity and the bonds.", "properties": {}}, "caveats": ["By our own rule, a cell is partly crystallised if its cations' strongest Bragg peak is over half a perfect crystal's. Glassy ones have 0.15 to 0.4 of it, and some lie between.", "The hybrid's gaps of these glasses can miss those of real films by about 2 eV either way. Silica's is 9.9 eV against a measured 8.9 (Afanas'ev and Stesmans, 2000)."], "quench_ps": 13.8, "partly_crystallised": false, "density_g_cm3": 4.46, "optical_permittivity_zz": 3.206, "gap_ev": {"r2scan": 2.563, "hse06": 3.557, "dielectric_dependent_pbe0": 4.825, "dielectric_dependent_pbe0_with_vibrations": 4.238}, "cations": {"Ga": {"anions_around": 3.929, "median_bond_angstrom": 1.853}, "Sr": {"anions_around": 5.545, "median_bond_angstrom": 2.531}}, "largest_force_left_ev_angstrom": 0.038, "structure_from_learned_potential": {"lattice_angstrom": [[12.128, 0.0, 0.0], [0.0, 12.128, 0.0], [0.0, 0.0, 12.128]], "sites_fractional": [["Ga", 0.3299, 0.0723, 0.6015], ["Ga", 0.7813, 0.3193, 0.4731], ["O", 0.5326, 0.7525, 0.3873], ["Sr", 0.699, 0.8824, 0.2888], ["Sr", 0.0959, 0.9112, 0.2561], ["O", 0.5038, 0.5871, 0.8645], ["O", 0.7646, 0.0029, 0.8934], ["Sr", 0.9152, 0.3459, 0.7404], ["O", 0.4838, 0.5276, 0.3109], ["O", 0.4583, 0.7254, 0.1409], ["Ga", 0.5291, 0.6639, 0.2599], ["O", 0.4881, 0.1248, 0.6303], ["O", 0.7836, 0.716, 0.7649], ["Sr", 0.8948, 0.8947, 0.7935], ["Sr", 0.7523, 0.1926, 0.9509], ["Ga", 0.046, 0.2123, 0.078], ["Sr", 0.4086, 0.9067, 0.0682], ["Sr", 0.2248, 0.7798, 0.7204], ["O", 0.18, 0.5073, 0.18], ["O", 0.0641, 0.7377, 0.176], ["Ga", 0.4321, 0.2475, 0.7066], ["O", 0.7853, 0.1101, 0.1343], ["O", 0.0488, 0.7394, 0.5838], ["O", 0.8257, 0.1762, 0.5065], ["O", 0.7763, 0.5648, 0.9798], ["Sr", 0.6072, 0.164, 0.1872], ["O", 0.0338, 0.2007, 0.6474], ["O", 0.7322, 0.3377, 0.8072], ["Ga", 0.6379, 0.7403, 0.5046], ["O", 0.2886, 0.1772, 0.7036], ["Sr", 0.6287, 0.7011, 0.0221], ["Sr", 0.8611, 0.6232, 0.6031], ["O", 0.0188, 0.2712, 0.2117], ["Sr", 0.8861, 0.1429, 0.2963], ["Sr", 0.1955, 0.3143, 0.5849], ["O", 0.5444, 0.0677, 0.0197], ["O", 0.0896, 0.5987, 0.386], ["Sr", 0.8853, 0.4128, 0.073], ["O", 0.6742, 0.6502, 0.2154], ["Sr", 0.3586, 0.6487, 0.9834], ["Sr", 0.0152, 0.4051, 0.3516], ["O", 0.0774, 0.0668, 0.1194], ["O", 0.8352, 0.4241, 0.5719], ["O", 0.7045, 0.8699, 0.0912], ["Sr", 0.6134, 0.4306, 0.9342], ["Sr", 0.1164, 0.7589, 0.9843], ["O", 0.7792, 0.7589, 0.4604], ["O", 0.5925, 0.0398, 0.3812], ["O", 0.0316, 0.0594, 0.4243], ["Sr", 0.4786, 0.2116, 0.4266], ["Sr", 0.2041, 0.1722, 0.3059], ["Sr", 0.4119, 0.9832, 0.8234], ["Ga", 0.0746, 0.6016, 0.2297], ["Sr", 0.6378, 0.4185, 0.6523], ["O", 0.8865, 0.9858, 0.6141], ["O", 0.4128, 0.374, 0.6191], ["Sr", 0.6851, 0.0431, 0.5741], ["O", 0.2788, 0.6434, 0.5653], ["O", 0.3167, 0.0891, 0.4547], ["Ga", 0.0883, 0.5168, 0.8356], ["O", 0.5523, 0.8593, 0.9084], ["O", 0.9212, 0.7558, 0.9553], ["O", 0.282, 0.0772, 0.9477], ["O", 0.2123, 0.3418, 0.3936], ["O", 0.5923, 0.86, 0.5894], ["O", 0.668, 0.3421, 0.1002], ["O", 0.9564, 0.2356, 0.9565], ["Ga", 0.8578, 0.6409, 0.8766], ["Sr", 0.6775, 0.4518, 0.2717], ["Sr", 0.3371, 0.4165, 0.2476], ["Sr", 0.4472, 0.9139, 0.4648], ["O", 0.2204, 0.8957, 0.1083], ["O", 0.9489, 0.5524, 0.783], ["O", 0.199, 0.6198, 0.8433], ["Sr", 0.587, 0.7359, 0.7518], ["O", 0.4656, 0.2996, 0.8413], ["O", 0.3118, 0.8253, 0.8947], ["O", 0.1808, 0.276, 0.0374], ["O", 0.0568, 0.4879, 0.9825], ["O", 0.3316, 0.9302, 0.6432], ["Sr", 0.3826, 0.2319, 0.0203], ["Ga", 0.96, 0.1081, 0.5544], ["Ga", 0.1697, 0.9973, 0.0083], ["Sr", 0.343, 0.4652, 0.8023], ["O", 0.0651, 0.9536, 0.9057], ["O", 0.3285, 0.4456, 0.0103], ["O", 0.9377, 0.5359, 0.2178], ["O", 0.4063, 0.2296, 0.2304], ["O", 0.6294, 0.3375, 0.4681], ["O", 0.1418, 0.393, 0.7646], ["Ga", 0.1451, 0.6563, 0.5079], ["Ga", 0.6469, 0.9576, 0.9784], ["O", 0.8975, 0.9002, 0.2637], ["Ga", 0.1808, 0.4298, 0.0464], ["Sr", 0.8617, 0.7084, 0.1542], ["Sr", 0.1296, 0.1822, 0.8344], ["Sr", 0.4395, 0.546, 0.5008], ["Sr", 0.8904, 0.9669, 0.0609], ["Sr", 0.94, 0.8686, 0.466], ["O", 0.6108, 0.6113, 0.5832], ["O", 0.8282, 0.3372, 0.3326]]}, "structure_after_r2scan": {"lattice_angstrom": [[11.816, 0.136, -0.068], [0.136, 12.434, 0.237], [-0.068, 0.237, 11.996]], "sites_fractional": [["Ga", 0.3712, 0.0456, 0.6251], ["Ga", 0.7573, 0.3105, 0.5022], ["O", 0.5545, 0.7575, 0.3223], ["Sr", 0.6913, 0.9284, 0.2802], ["Sr", 0.0845, 0.9079, 0.3453], ["O", 0.4947, 0.6023, 0.8261], ["O", 0.7514, 0.0611, 0.9195], ["Sr", 0.9445, 0.3452, 0.7791], ["O", 0.4823, 0.5209, 0.2995], ["O", 0.4714, 0.6994, 0.1052], ["Ga", 0.5428, 0.6387, 0.2273], ["O", 0.5135, 0.1234, 0.6476], ["O", 0.7792, 0.7374, 0.6961], ["Sr", 0.8217, 0.9092, 0.8046], ["Sr", 0.7929, 0.2167, 0.036], ["Ga", 0.047, 0.2567, 0.09], ["Sr", 0.3899, 0.873, 0.1237], ["Sr", 0.2408, 0.7735, 0.6752], ["O", 0.1986, 0.5907, 0.0948], ["O", 0.0571, 0.7826, 0.1807], ["Ga", 0.4247, 0.2337, 0.7162], ["O", 0.7668, 0.0895, 0.1944], ["O", 0.1153, 0.7698, 0.5009], ["O", 0.8084, 0.1664, 0.5069], ["O", 0.7656, 0.5897, 0.904], ["Sr", 0.5631, 0.1498, 0.1901], ["O", 0.0144, 0.1799, 0.6783], ["O", 0.7717, 0.3423, 0.887], ["Ga", 0.6421, 0.719, 0.452], ["O", 0.305, 0.1309, 0.7339], ["Sr", 0.6449, 0.7125, 0.9942], ["Sr", 0.7827, 0.547, 0.5946], ["O", 0.9243, 0.3159, 0.1634], ["Sr", 0.895, 0.1722, 0.3173], ["Sr", 0.1754, 0.2784, 0.5843], ["O", 0.5276, 0.0056, 0.0589], ["O", 0.1638, 0.5854, 0.3357], ["Sr", 0.8761, 0.4807, 0.035], ["O", 0.6849, 0.5964, 0.171], ["Sr", 0.3546, 0.6448, 0.9582], ["Sr", 0.0157, 0.4206, 0.3166], ["O", 0.0691, 0.1236, 0.1714], ["O", 0.773, 0.3558, 0.644], ["O", 0.7391, 0.8618, 0.0874], ["Sr", 0.6054, 0.4428, 0.9207], ["Sr", 0.1121, 0.7806, 0.9748], ["O", 0.7886, 0.6726, 0.4282], ["O", 0.5577, 0.0503, 0.3753], ["O", 0.0384, 0.0845, 0.4459], ["Sr", 0.4591, 0.2168, 0.4387], ["Sr", 0.2181, 0.1541, 0.3194], ["Sr", 0.4154, 0.9847, 0.8747], ["Ga", 0.098, 0.6414, 0.199], ["Sr", 0.6887, 0.2201, 0.771], ["O", 0.8732, 0.9801, 0.6258], ["O", 0.3806, 0.3352, 0.6101], ["Sr", 0.6726, 0.033, 0.5483], ["O", 0.3057, 0.619, 0.5587], ["O", 0.3225, 0.0703, 0.4838], ["Ga", 0.0875, 0.5408, 0.7831], ["O", 0.6122, 0.8792, 0.8689], ["O", 0.9402, 0.7678, 0.8782], ["O", 0.2742, 0.1038, 0.9982], ["O", 0.1879, 0.3309, 0.392], ["O", 0.6348, 0.8536, 0.5117], ["O", 0.6158, 0.3192, 0.0951], ["O", 0.0058, 0.2321, 0.9478], ["Ga", 0.8606, 0.6638, 0.8104], ["Sr", 0.6661, 0.4157, 0.2618], ["Sr", 0.3022, 0.4289, 0.2547], ["Sr", 0.4419, 0.9065, 0.4335], ["O", 0.2425, 0.9684, 0.2203], ["O", 0.9456, 0.5692, 0.7228], ["O", 0.1952, 0.6403, 0.8084], ["Sr", 0.5714, 0.7499, 0.7084], ["O", 0.4957, 0.2838, 0.8367], ["O", 0.3099, 0.8396, 0.9419], ["O", 0.1666, 0.349, 0.1156], ["O", 0.0464, 0.4855, 0.9262], ["O", 0.3949, 0.9018, 0.6557], ["Sr", 0.3749, 0.2685, 0.0261], ["Ga", 0.9476, 0.1009, 0.57], ["Ga", 0.175, 0.0337, 0.0918], ["Sr", 0.338, 0.4839, 0.7484], ["O", 0.0749, 0.9708, 0.9944], ["O", 0.3133, 0.4439, 0.951], ["O", 0.9673, 0.5664, 0.1887], ["O", 0.3903, 0.2479, 0.2432], ["O", 0.6105, 0.3373, 0.4486], ["O", 0.1409, 0.4225, 0.711], ["Ga", 0.1915, 0.6487, 0.4637], ["Ga", 0.659, 0.9619, 0.9907], ["O", 0.884, 0.8891, 0.3262], ["Ga", 0.174, 0.4658, 0.0127], ["Sr", 0.8423, 0.709, 0.2371], ["Sr", 0.1184, 0.1095, 0.8496], ["Sr", 0.4705, 0.4906, 0.4966], ["Sr", 0.9124, 0.9611, 0.116], ["Sr", 0.8867, 0.8118, 0.528], ["O", 0.59, 0.621, 0.5555], ["O", 0.8422, 0.3721, 0.3916]]}, "run_times": ["r²SCAN and HSE06 on the channel's crystal in our DFT code (8 atoms): 44 s on 16 vCPUs (Intel Xeon).", "melt and quench of the insulator on the channel with PET-MAD, 10 runs (233 atoms): 810 to 2,174 s each on 16 vCPUs (AMD EPYC).", "r²SCAN relaxation of the stack in our DFT code, 10 runs (233 atoms): 256 to 824 s each on 16 vCPUs (AMD EPYC, Intel Xeon).", "melt, quench and vibrations of the glass with PET-MAD, on its energy's gradient, 6 runs (101 atoms): 3,035 to 3,146 s each on 4 vCPUs (AMD EPYC).", "r²SCAN relaxation of the glass in our DFT code, 6 runs (101 atoms): 178 to 667 s each on 16 vCPUs (AMD EPYC, Intel Xeon).", "levels of the glass in our DFT code, once with HSE06 and twice with dielectric-dependent PBE0, 6 runs (101 atoms): 271 to 488 s each on 16 vCPUs (AMD EPYC)."]}